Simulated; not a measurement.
{"formula": "ZrOSe", "space_group": "P2_13", "property": "spin–orbit splittings at the band edges", "method": {"name": "r²SCAN with spin–orbit coupling", "program": "dft", "known_error": "In our tests on 11 semiconductors with no atom heavier than tellurium, r²SCAN's split-off energies were typically 5% under the measured ones (in Carrier and Wei, arXiv:cond-mat/0403409), while its gaps are usually too narrow, and its spin splittings have had only one test against measurement (Sakano et al., arXiv:1205.3005)."}, "notes": ["The bands, and so the gap, were made self-consistent with spin–orbit coupling, with no atom moved.", "Coordinates of k are in the reciprocal axes of the conventional cell.", "The remaining notes are on the crystal's structure and ground state.", "The gap in r²SCAN is typically 20 to 30% too narrow, by our tests."], "structure": {"cell": {"a": 5.845}, "sites": [["Zr", "4a", 0.0779, 0.0779, 0.0779], ["O", "4a", 0.6504, 0.6504, 0.6504], ["Se", "4a", 0.3413, 0.3413, 0.3413]], "relaxed_in": "r²SCAN", "starting_structure": "a calculated one from the Materials Project"}, "values": {"r²SCAN_gap_without_the_coupling_eV": 2.36, "r²SCAN_gap_with_the_coupling_eV": 2.23, "valence_top_at": "Γ", "conduction_bottom_at": "near k = (0.38, 0.38, 0.38)", "valence_split_off_energy_eV": 0.37, "valence_spin_splitting_meV": 0, "conduction_spin_splitting_meV": 31}, "ground_state": {"method": "r²SCAN", "program": "dft", "energy_above_hull_meV_per_atom": 34, "magnetic_order": "none"}, "notes_on_the_results": {"notes": ["Without the coupling, the valence edge at Γ is a threefold level. With it, the edge there is fourfold, counting spins, and a twofold level lies 374 meV lower, which is the split-off energy.", "Without the coupling, the conduction edge isn't a threefold level that lies clear of the other bands, so it gets no split-off energy.", "Spins at the valence edge: the band's two branches lie within 1 meV of each other. At Γ the level is fourfold, or nearly, so no one linear coefficient describes it.", "Spins at the conduction edge: the band's two branches lie 31 meV apart. The edge is a valley away from the k-points at which time reversal makes them meet, so it has no linear coefficient.", "The remaining notes are on the crystal's structure and ground state.", "An estimate puts this formula's other structure higher. It rests on a stored DFT result in the DFT code's r²SCAN+rVV10, shifted by a fit to the scale of the DFT code's r²SCAN. Only the shift depends on a structure that a learned potential relaxed."]}, "run_times": {"this_property": ["r²SCAN+SOC single point with band energies (12 atoms, 54 k-points, with a search for the band edges over many further k-points): 24 s on 16 vCPUs (AMD EPYC)."]}}